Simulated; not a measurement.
{"formula": "CrO", "space_group": "Cccm", "property": "band gap and magnetic moments under pressure", "method": {"name": "r²SCAN+U (U = 1 eV on Cr), from cells of slightly less and more volume with the shape and atoms relaxed, at 0 K", "program": "dft", "known_error": "In our tests of r²SCAN on nine mostly stiff crystals without moments, the gap's dE/d ln V was on average 1.0 eV from the measured one and its dE/dP 7 meV per GPa, though a soft crystal's error per GPa can be many times that, and those tests say nothing of a magnet's slopes."}, "notes": ["The remaining notes are on the crystal's structure and ground state.", "In our tests on oxides, the gap in r²SCAN with a U missed measured ones by 0.5 eV on average, and was about as often too wide as too narrow.", "r²SCAN+U can choose the wrong magnetic order, or give one to a crystal that really has none."], "caution": "The crystal's structure or ground state is in some doubt; see the notes after the results.", "values": {"gap_slope_with_pressure_meV_per_GPa": -20.0, "gap_slope_with_log_volume_eV": 2.8, "least_direct_gap_slope_with_log_volume_eV": 2.8, "log_moment_slope_with_log_volume": 0.31, "hydrostatic_bulk_modulus_GPa": 140}, "structure": {"cell": {"a": 4.144, "b": 4.237, "c": 5.355}, "sites": [["Cr", "4e", 0.25, 0.25, 0], ["O", "4a", 0, 0, 0.25]], "relaxed_in": "r²SCAN+U (U = 1 eV on Cr)", "starting_structure": "a calculated one from the Materials Project"}, "ground_state": {"method": "r²SCAN+U", "program": "dft", "energy_above_hull_meV_per_atom": 79, "band_gap_eV": 1.74, "magnetic_order": "antiferromagnetic"}, "notes_on_the_results": {"notes": ["With 2% less and more volume (steps of 0.02 in ln V), and the shape and atoms relaxed, in the same magnetic order, the pressure changes by +2.90 and −2.71 GPa, which is a bulk modulus of 140 GPa. Each 1% of volume changes a by 0.50%, b by 0.44% and c by 0.06%.", "The r²SCAN+U gap changes by −57 meV when squeezed and by +55 meV when stretched, so dE/d ln V is 2.80 eV and dE/dP is −20.0 meV per GPa.", "The gap stays direct, so the least direct gap has nearly the same slope.", "The integral of the spin density's size, which is 1.84 μB per atom, changes by −0.63% when squeezed and by +0.61% when stretched, so d ln m/d ln V is 0.31.", "The remaining notes are on the crystal's structure and ground state.", "The crystal's relaxation began in space group C2/c with 4 atoms in the primitive cell, and ended within 0.03 Å of the higher symmetry of space group Cccm.", "The lowest calculated mixture of competing phases rests on the fitted energy of Cr, with which that metal's compounds are usually off by 0.1 eV for each of its atoms, and seldom by over 0.3. Alloys and other metal-rich compounds of Cr are left out in r²SCAN+U, and one of them might lower the mixture.", "In rougher runs, whose k-points may differ, another magnetic order lies only 0.2 meV per Cr above the one that is given, and has a gap in r²SCAN+U that is about 0.5 eV wider."]}, "run_times": {"this_property": ["r²SCAN+U relaxation in a fixed cell, 7 runs (8 atoms, 392 k-points, spin-polarised): from 8 s (1 step) to 14 s (3 steps) on 16 vCPUs (AMD EPYC), summing to 75 s.", "r²SCAN+U single point with band energies, 3 runs (8 atoms, 392 k-points, spin-polarised): from 9 s to 10 s (both of those: bands at 97 k-points) on 16 vCPUs (AMD EPYC), summing to 28 s.", "Together these used 27 vCPU-minutes."]}}